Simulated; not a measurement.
{"formula": "BiTiSbO6", "space_group": "P-31c", "property": "Mössbauer parameters", "of": {"nucleus": "121Sb"}, "method": {"name": "r²SCAN", "program": "dft", "known_error": "In our tests its isomer shifts missed 16 measured ones by 0.5 mm/s on average, and its quadrupole couplings missed 83 measured ones of various elements, three of them Sb's, by 10% in the median."}, "notes": ["The parameters are for atoms at rest. Velocities are for the γ ray of 37.13 keV. The coupling is eQVzz, for the ground level's tabulated quadrupole moment Q of −543 mb (Stone, IAEA, INDC(NDS)-0833, 2021).", "The isomer shift is against InSb, from the density at the nucleus by a straight line that is fitted to the measured shifts of 16 sites. In our tests that line put InSb itself at +0.47 mm/s, and not at zero. How well it ranks similar crystals hasn't been tested.", "Spin–orbit coupling is left out, which can move the gradients at and beside Bi and Sb. In our tests it moved some heavy elements' by next to nothing, and Bi's in Bi₂Se₃ by over half.", "The remaining notes are on the crystal's structure and ground state.", "With spin–orbit coupling a gap in r²SCAN is usually too narrow, so it needn't be nearer the real one than the gap without."], "structure": {"cell": {"a": 5.231, "c": 9.919}, "sites": [["Bi", "2b", 0, 0, 0], ["Ti", "2c", "1/3", "2/3", 0.25], ["Sb", "2d", "2/3", "1/3", 0.25], ["O", "12i", 0.0023, 0.3715, 0.1413]], "relaxed_in": "r²SCAN", "starting_structure": "a calculated one from the Alexandria database"}, "values": {"sites": {"Sb": {"isomer_shift_mm_per_s": 8.06, "quadrupole_coupling_mm_per_s": -1.21, "Vzz_1e21_V_per_m2": 2.77, "asymmetry": 0, "Vzz_axis": "along c"}}}, "ground_state": {"method": "r²SCAN", "program": "dft", "energy_above_hull_meV_per_atom": 27, "magnetic_order": "none"}, "notes_on_the_results": {"notes": ["By Löwdin's projections, Sb's valence shell holds 0.99 s and 1.78 p electrons, of which the p orbital along the axis of Vzz holds 0.58 electrons, and the two across it 0.60 each on average. These counts move charge from anions to cations, so they compare only between sites with like neighbours, and to about 0.03 electron. In our tests an imbalance of under 0.2 electron followed the gradient poorly. In a few test crystals an s electron was worth about −19 mm/s of shift, and a p electron +1.", "The remaining notes are on the crystal's structure and ground state.", "Without spin–orbit coupling, a wide gap in r²SCAN of an oxide of Bi is typically within about 10% of the measured edge of absorption."]}, "run_times": {"this_property": ["r²SCAN single point with electric field gradients (18 atoms, 196 k-points): 12 s on 4 vCPUs (AMD EPYC).", "r²SCAN single point (18 atoms, 196 k-points): 21 s on 4 vCPUs (AMD EPYC).", "Together these used 2.2 vCPU-minutes."]}}